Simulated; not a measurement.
{"formula": "CsKCd2As2", "space_group": "P4mm", "property": "effective masses", "method": {"name": "r²SCAN+rVV10 without spin–orbit coupling or phonons, as the bare bands' conductivity masses, averaged over each edge's carriers at 300 K", "program": "The DFT code and BoltzTraP2 26.3.1", "known_error": "In our tests against HSE06 with spin–orbit coupling, r²SCAN's mean masses were 8% off for the electrons of 12 semiconductors and 13% off for the holes of nine, which were mostly too light."}, "notes": ["A carrier's mass is the harmonic mean over directions.", "The distance to the next band is the least at one k-point, among the states within 0.1 eV of the edge.", "Spin–orbit coupling splits a degenerate valence top, and can make the holes' density-of-states mass lighter."], "caution": "The crystal's structure or ground state is in some doubt; see the notes after the results.", "structure": {"cell": {"a": 4.583, "c": 8.431}, "sites": [["Cs", "1a", 0, 0, 0], ["K", "1b", 0.5, 0.5, 0.3104], ["Cd", "2c", 0.5, 0, 0.6345], ["As", "1a", 0, 0, 0.4402], ["As", "1b", 0.5, 0.5, 0.8219]], "relaxed_in": "r²SCAN+rVV10", "starting_structure": "a calculated one from the Open Quantum Materials Database"}, "values": {"electron_mass_mₑ": 0.13, "electron_masses_by_direction_mₑ": {"in the ab plane": 0.11, "along c": 0.22}, "electron_density_of_states_mass_mₑ": 0.13, "effective_density_of_conduction_states_at_300_K_per_cm3": 1.2e+18, "conduction_bottom_at": "Γ", "distance_to_the_next_conduction_band_eV": 0.06, "hole_mass_mₑ": 0.49, "hole_masses_by_direction_mₑ": {"in the ab plane": 0.34, "along c": 3.4}, "hole_density_of_states_mass_mₑ": 1.5, "effective_density_of_valence_states_at_300_K_per_cm3": 4.5e+19, "valence_top_at": "Z", "distance_to_the_next_valence_band_eV": 0.0}, "ground_state": {"method": "r²SCAN+rVV10", "program": "dft", "energy_above_hull_meV_per_atom": 15, "magnetic_order": "none"}, "notes_on_the_results": {"notes": ["Two bands meet at the valence top, to within 5 meV.", "The remaining notes are on the crystal's structure and ground state.", "At its size, the gap in r²SCAN+rVV10 is typically 20 to 40% too narrow, by our tests, and can be under half the real one."]}, "run_times": {"this_property": ["r²SCAN+rVV10 single point with band energies, 3 runs (6 atoms, 128 k-points): from 10 s (bands at 1 k-point) to 23 s (bands at 106 k-points) on 4 vCPUs (Intel Xeon), summing to 48 s.", "r²SCAN+rVV10 single point with band energies, 4 runs (6 atoms, 128 k-points): from 7 s (bands at 236 k-points) to 17 s (bands at 320 k-points) on 16 vCPUs (Intel Xeon), summing to 50 s.", "BoltzTraP2, band interpolation and Boltzmann transport (6 atoms, 4 bands, 604 irreducible k-points): 13 s on 4 vCPUs (AMD EPYC).", "Together these used 17 vCPU-minutes."]}}